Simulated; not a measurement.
{"material": "Cu3Al", "space_group": "Fm-3m (225)", "method": "Plane-wave PAW DFT in our DFT code, on a perfect, fully ordered crystal, which may really be disordered, or stable only at another pressure or temperature. The main method, r²SCAN, relaxed it at 0 K within its space group, and searched its primitive cell for a lower electronic or magnetic state. Its Fermi surface is in r²SCAN, PBEsol, LAK (the meta-GGA of Lebeda, Aschebrock and Kümmel) and HSE06, all from that structure and any moments, with no further search. Spin–orbit coupling is left out unless it's named. The interpolated bands were cut into sheets at a row of energies, for a thermal mean at 295 K, and Chambers's formula was summed over the electrons' semiclassical orbits on them, without magnetic breakdown. Except in any section on phonons, the scattering isn't calculated. Every state is assumed to have either the same mean free path λ or the same relaxation time, whose size then cancels from the weak-field Hall coefficient. In HSE06 the sheets are the program's coarser ones, since the run with the usual ones failed. The Hall tensors for assumed scattering in HSE06, at 295 K, and any bands' parts of them, come instead from further runs, in which our own code summed the weak-field limit of Chambers's formula over the sheets' triangles, with no orbits. Those sheets were cut at the usual accuracy, though in HSE06 without the program's optional refinement.", "definitions": "The Hall tensor R is that of E = (R B) × J, and is negative for electrons. Its mean is a third of its trace. The Hall density is 1/|eR|, from that mean, and counts the carriers only for a single round pocket. ρλ is the resistivity times an equal path, and its mean is that of the mean conductivity. The Hall mobility is the size of the mean R over the mean resistivity, so in an anisotropic metal it mixes directions. It's left out where the anisotropy is extreme, or puts it above the mobility for every choice of axes. The ballistic conductance is per area of the named plane. x lies along a, y in the plane of a and b, and z at right angles to both.", "tests": "Our tests, as shares of a Hall tensor's largest component (or of 0.5e-10 m³/C, if that is more), for assumed scattering: in the main method, finer meshes and sheets moved about 4,000 metals' tensors at 0 K by a median 0.3%, about one in 100 by over 10%, and the worst by 56%. Our own sum over the triangles stands in for the orbits where the usual sheets failed, where ρλ differs over tenfold between directions, or where the tensors at 0 and 295 K lie very far apart. In PBEsol, VASP with BoltzTraP2 repeated 131 cells of up to 8 atoms within a median 2.5% for equal paths and 5% for equal times, though a tenth were over about 20% off, and the worst 73%. The finer settings moved the mean transverse magnetoresistance at 100 T nm by a median 0.3% of itself and up to 20%, where it's over 0.001%. HSE06's k-mesh is twice as coarse as the others', and neither it nor the phonons' meshes were tested.", "lab_check": "Our Hall coefficients missed their lab check, which was fixed beforehand for equal paths. In 15 nonmagnetic compounds at room temperature, two of them silicides and none an aluminide, the main method's differed from the measured ones by a median 59%, with one sign wrong, and 5 of 14 elements' signs were wrong too. For equal times the compounds' differed by 57%, with no sign wrong. With the phonons' own scattering they differed by 39%, with no sign wrong, in the 14 that gave a value. Most of the measurements are of films or were read off figures, and three doubtful ones were left out. Other studies of three of our worst misses, which we looked for only afterwards, differ from those used by up to tenfold and lie nearer to ours, so these figures may overstate our errors up to twofold.", "series": ["The Al–Cu system: Hall coefficients"], "doubts": ["Some of these results are doubtful; see the notes after them."], "with_the_phonons'_scattering": {"method": "The linearised Boltzmann equation was solved at 295 K, at each functional's own 0 K lattice and without spin–orbit coupling, with harmonic phonons and their couplings from density-functional perturbation theory. It leaves out thermal expansion, anharmonicity, defects and all other scattering. The mean free path is ρλ over the resistivity, averaged over three axes.", "doubts": ["Some of these results are doubtful; see the notes after them."], "by_method": {"r²SCAN": {"Hall_coefficient_1e-10_m3_C": 0.317, "resistivity_uohm_cm": 4.29, "mean_free_path_nm": 16.7, "Hall_mobility_cm2_V_s": 7.4, "cell_lengths_A": [5.781, 5.781, 5.781]}}, "no_result": {"PBEsol": "Its harmonic phonons have imaginary modes, of up to 3.7i meV, beside which the scattering has no converged value.", "RPBE": "Its harmonic phonons have imaginary modes, of up to 3.6i meV, beside which the scattering has no converged value."}, "the_resistivity's_lab_check": "This method missed its lab check. At room temperature the main method differed from the measured phonon-limited resistivities of 10 compounds by a factor of 1.6 on average (7 too low). Studies of one compound can differ by 70%. It differed from 16 less certain values, most of which include defects' resistance, by a factor of 1.9 on average (15 too low).", "notes_on_the_results": {"doubts": ["In r²SCAN the program warned that its phonons hadn't converged with their meshes."]}}, "Hall_coefficient_at_295_K_for_assumed_scattering_1e-10_m3_C": {"r²SCAN": {"equal_mean_free_paths": 0.492, "equal_relaxation_times": 0.25}, "PBEsol": {"equal_mean_free_paths": 0.477, "equal_relaxation_times": 0.234}, "LAK": {"equal_mean_free_paths": 0.508, "equal_relaxation_times": 0.27}, "HSE06": {"equal_mean_free_paths": 0.479, "equal_relaxation_times": 0.178}}, "its_mean_for_equal_paths": {"sign": "All 4 methods with a value have it positive, though they share that assumption.", "range_across_methods_1e-10_m3_C": 0.031, "as_percent_of_their_mean_size": 6.3}, "from_that_mean": {"r²SCAN": {"sign": "as of holes", "Hall_density_1e22_per_cm3": 12.7, "Hall_density_per_atom": 1.53, "Hall_mobility_for_each_nm_of_path_cm2_V_s": 0.687}, "PBEsol": {"sign": "as of holes", "Hall_density_1e22_per_cm3": 13.1, "Hall_density_per_atom": 1.58, "Hall_mobility_for_each_nm_of_path_cm2_V_s": 0.67}, "LAK": {"sign": "as of holes", "Hall_density_1e22_per_cm3": 12.3, "Hall_density_per_atom": 1.48, "Hall_mobility_for_each_nm_of_path_cm2_V_s": 0.707}, "HSE06": {"sign": "as of holes", "Hall_density_1e22_per_cm3": 13.0, "Hall_density_per_atom": 1.58, "Hall_mobility_for_each_nm_of_path_cm2_V_s": 0.674}}, "by_band_in_r²SCAN_for_equal_paths": {"about": "The bands near the Fermi level, upwards in energy, but for those with next to no part. Two that a screw axis sticks together on a face of the zone count as one.", "bands": [{"percent_of_the_conductivity": 15.2, "part_of_the_mean_Hall_coefficient_1e-10_m3_C": 0.336}, {"percent_of_the_conductivity": 43.2, "part_of_the_mean_Hall_coefficient_1e-10_m3_C": 0.283}, {"percent_of_the_conductivity": 41.7, "part_of_the_mean_Hall_coefficient_1e-10_m3_C": -0.127}]}, "magnetoresistance": {"about": "The rise of the resistivity in a field, in % and to no finer than 0.001, for equal paths. It depends only on the field times the path. A mean is over fields and currents along x, y and z. These values have no lab check.", "transverse_mean": {"r²SCAN": {"100 T nm": 0.7, "1000 T nm": 17.0}, "PBEsol": {"100 T nm": 0.74, "1000 T nm": 17.0}, "LAK": {"100 T nm": 0.74, "1000 T nm": 16.0}, "HSE06": {"100 T nm": 0.96, "1000 T nm": 18.0}}, "longitudinal_mean": {"r²SCAN": {"100 T nm": 0.24, "1000 T nm": 7.5}, "PBEsol": {"100 T nm": 0.27, "1000 T nm": 7.8}, "LAK": {"100 T nm": 0.23, "1000 T nm": 7.3}, "HSE06": {"100 T nm": 0.37, "1000 T nm": 8.1}}}, "Fermi_surface": {"r²SCAN": {"rho_lambda_1e-16_ohm_m2": 7.16, "mean_speed_1e5_m_s": 12.5, "ballistic_conductance_1e15_S_m2": {"(001)": 1.04, "(110)": 1.02, "(111)": 1.08}}, "PBEsol": {"rho_lambda_1e-16_ohm_m2": 7.13, "mean_speed_1e5_m_s": 12.0, "ballistic_conductance_1e15_S_m2": {"(001)": 1.04, "(110)": 1.03, "(111)": 1.09}}, "LAK": {"rho_lambda_1e-16_ohm_m2": 7.19, "mean_speed_1e5_m_s": 12.4, "ballistic_conductance_1e15_S_m2": {"(001)": 1.03, "(110)": 1.02, "(111)": 1.08}}, "HSE06": {"rho_lambda_1e-16_ohm_m2": 7.1, "mean_speed_1e5_m_s": 15.1, "ballistic_conductance_1e15_S_m2": {"(001)": 1.04, "(110)": 1.03, "(111)": 1.1}}}, "at_0_K": {"Hall_coefficient_1e-10_m3_C": {"r²SCAN": {"equal_mean_free_paths": 0.492, "equal_relaxation_times": 0.25}}, "largest_change_of_a_component_with_finer_meshes_and_sheets_in_r²SCAN": {"equal_mean_free_paths": {"1e-10_m3_C": 0.001, "percent_of_the_largest_component": 0.1}, "equal_relaxation_times": {"1e-10_m3_C": 0.0, "percent_of_the_largest_component": 0.2}}}, "copper_calculated_likewise": {"Hall_coefficient_at_295_K_1e-10_m3_C": {"with_the_phonons'_scattering": {"r²SCAN": -0.399, "PBEsol": -0.389, "RPBE": -0.477}, "equal_mean_free_paths": {"r²SCAN": -0.357, "PBEsol": -0.358, "LAK": -0.35, "HSE06": -0.375}, "equal_relaxation_times": {"r²SCAN": -0.452, "PBEsol": -0.453, "LAK": -0.444, "HSE06": -0.472}}, "transverse_magnetoresistance_at_100_T_nm_percent": {"r²SCAN": 0.027, "PBEsol": 0.027, "LAK": 0.027, "HSE06": 0.028}}, "structure_in_r²SCAN": {"conventional_cell": {"lengths_A": [5.7813, 5.7813, 5.7813], "angles_deg": [90.0, 90.0, 90.0]}, "primitive_vectors_A": [[0.0, 2.8906, 2.8906], [2.8906, 0.0, 2.8906], [2.8906, 2.8906, 0.0]], "fractional_sites": [["Cu", 0.0, 0.0, 0.0], ["Cu", 0.25, 0.25, 0.25], ["Cu", 0.75, 0.75, 0.75], ["Al", 0.5, 0.5, 0.5]]}, "notes_on_the_results": {"doubts": ["In HSE06 the program warned of a possible lower state, with a gap or unpaired spins, though true metals can get that warning too. None was searched for.", "Its lattice has imaginary harmonic phonons at 295 K in PBEsol and RPBE, of up to 3.7i meV. Whether the real crystal keeps this structure wasn't calculated."]}, "run_times": ["r²SCAN relaxation of the crystal, with a search for lower electronic states, in our DFT code (4 atoms): 15 s on 32 vCPUs (AMD EPYC).", "r²SCAN Fermi sheets at 295 K, with their orbits in a magnetic field, in our DFT code (4 atoms): 135 s on 16 vCPUs (Intel Xeon).", "r²SCAN Fermi sheets at 0 K, with their orbits in a magnetic field, in our DFT code, 2 runs (4 atoms): 15 to 22 s each on 16 vCPUs (AMD EPYC, Intel Xeon).", "PBEsol Fermi sheets at 295 K, with their orbits in a magnetic field, in our DFT code (4 atoms): 76 s on 16 vCPUs (Intel Xeon).", "LAK Fermi sheets at 295 K, with their orbits in a magnetic field, in our DFT code (4 atoms): 61 s on 16 vCPUs (AMD EPYC).", "HSE06 Fermi sheets at 295 K, with their orbits in a magnetic field, in our DFT code, in which at least one calculation stopped for want of memory: 55 s on 16 vCPUs (AMD EPYC).", "HSE06 Fermi sheets at 295 K, with their orbits in a magnetic field, in our DFT code (4 atoms): 57 s on 16 vCPUs (Intel Xeon).", "r²SCAN phonons and their Hall coefficient, in our DFT code (4 atoms): 790 s on 32 vCPUs (Intel Xeon).", "PBEsol relaxation of the crystal, with a search for lower electronic states, in our DFT code (4 atoms): 11 s on 32 vCPUs (AMD EPYC).", "PBEsol phonons and their Hall coefficient, in our DFT code (4 atoms): 831 s on 32 vCPUs (AMD EPYC 9755).", "RPBE relaxation of the crystal, with a search for lower electronic states, in our DFT code (4 atoms): 17 s on 32 vCPUs (Intel Xeon).", "RPBE phonons and their Hall coefficient, in our DFT code (4 atoms): 908 s on 32 vCPUs (AMD EPYC 9755).", "HSE06 Fermi sheets at 295 K, for the sum over their triangles, in our DFT code (4 atoms): 22 s on 16 vCPUs (AMD EPYC)."]}